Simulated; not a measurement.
{"formula": "InCr3Se3", "space_group": "P6_3/m", "property": "magnetic ground state among collinear orders", "method": {"name": "r²SCAN", "program": "dft", "known_error": "On insulators without a U in our tests, it told rightly whether a magnet has a net moment or is an antiferromagnet in 124 of 135, missed measured ordered moments by 0.4 μB on average, and gave an order to 9 of 22 that really have none. Its competing phases and elements may have used any of our builds. Put on one zero, their energies agreed within 0.13 meV per atom in nine of ten, but about one magnetic run in fifty ended in another state."}, "notes": ["The moments are spins alone, and a site's is that within a sphere whose radius is about 0.4 of its atom's shortest bond.", "r²SCAN puts the magnetic metals Cr, Fe and Co too low in energy beside many of their compounds, so this crystal's energy above the hull may be too high."], "caution": "Some of these results are doubtful; see the notes after them.", "values": {"magnetic_order": "antiferromagnetic", "kind_of_order_is_decided_in_this_method": true, "net_moment_μB_per_formula_unit": 0.0, "site_moments_μB": {"Cr": [3.25, -3.25]}, "list_of_orders": [{"order": "spins opposed in all of the Cr–Cr pairs at 2.86 Å and all at 6.00 Å", "energy_meV_per_magnetic_atom": -318}, {"order": "the ground state's order (spins opposed in all of the Cr–Cr pairs at 2.86 Å and 1/3 at 6.00 Å)", "energy_meV_per_magnetic_atom": -318}, {"order": "spins opposed in 2/3 of the Cr–Cr pairs at 2.86 Å and 2/3 at 6.00 Å", "energy_meV_per_magnetic_atom": -303}, {"order": "spins opposed in 2/3 of the Cr–Cr pairs at 2.86 Å and none at 6.00 Å", "energy_meV_per_magnetic_atom": -299}, {"order": "parallel spins", "energy_meV_per_magnetic_atom": 0}]}, "structure": {"cell": {"a": 8.878, "c": 4.563}, "sites": [["In", "2c", "1/3", "2/3", 0.25], ["Cr", "6h", 0.0441, 0.2159, 0.25], ["Se", "6h", 0.3584, 0.2855, 0.25]], "relaxed_in": "r²SCAN", "starting_structure": "a guess, made by putting other elements into another crystal's structure, and relaxing or resizing it with learned potentials"}, "ground_state": {"method": "r²SCAN", "program": "dft", "energy_above_hull_meV_per_atom": 90}, "notes_on_the_results": {"notes": ["By their coarse meshes of k-points, the list's energies can be several meV off.", "The crystal's relaxation moved far from the starting structure.", "Spins are opposed in all of the Cr–Cr pairs at 2.88 Å and in none at 3.04 Å.", "This is the lowest state found from 35 collinear starts. The list's distances and energies, per Cr, are from rougher runs with fewer k-points, on one structure close to the final one. With the two compared states relaxed and with the full k-points, this state lies 284 meV per Cr below parallel spins. The order that is lowest in the list has no final run to set against this one, so the pattern of the opposed spins is in doubt. The list leaves out further states, from −150 up. In the list, the states at −303, −299 and 0 are metals.", "By our own fit to the orders' energies, the couplings compete. So a non-collinear order, which this search leaves out, may be lower.", "Parallel spins gain 112 meV per Cr over the state without moments, to which they first led, when they are relaxed from the opposed order's symmetrised structure and larger moments. That shifts atoms by up to 0.49 Å, and the gain includes any tilts or other moves that come with it. The comparison of the orders is with that state.", "In its magnetic order, a distortion strains the crystal by up to 0.2%, which is averaged out in the structure that is given.", "Without a U, the gap in r²SCAN of a compound with moments on an open d shell can be several times too narrow."]}}